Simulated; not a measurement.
{"formula": "Sr3MnSi2O8", "space_group": "P-3m1", "property": "surface energy and band edges", "of": {"face": "(0 0 0 1)", "termination": "O, with half a plane of Sr at 0.09 Å and Si at 1.59 Å beneath it as cut"}, "method": {"name": "r²SCAN+U (U = 1.7 eV on Mn) on a slab, with HSE06 for the band edges that are marked so", "program": "dft", "known_error": "Magnets with a gap are untested, and on ten faces of other crystals ionisation energies were on average 0.8 eV too low in r²SCAN and 0.4 eV off in HSE06, and up to 1.7 and 1.1 too low. No slab in those tests had a U."}, "notes": ["The slab was started in the crystal's magnetic order, and no other was tried at the face.", "The band edges are the crystal's own, and leave out the face's states in the gap.", "The moments are sizes, for each element's outermost atoms, however deep those lie. Each is within a sphere whose radius is about 0.4 of its atom's shortest bond, so a change in that bond at the face changes the value by that alone.", "The cut isn't flat, but goes round some atoms.", "With a U, the d or f electrons at a face may have several states, and no other was sought.", "The slab is bare and stoichiometric. A learned potential (PET-OMat) chose its cut and starting positions, from which r²SCAN+U relaxed it, with its middle held. A reconstruction may have been missed.", "The remaining notes are on the crystal's structure and ground state.", "In our tests on oxides of divalent Mn or Ni, the gap in r²SCAN with a U was mostly too narrow, by up to 1.8 eV.", "r²SCAN+U can choose the wrong magnetic order, or give one to a crystal that really has none."], "caution": "Some of these results are doubtful; see the notes after them.", "values": {"surface_energy_J_per_m2": null, "ionisation_energy_eV": 5.26, "electron_affinity_eV": 1.16, "ionisation_energy_hse06_eV": 5.96, "electron_affinity_hse06_eV": 0.99, "gap_at_face_eV": 2.86, "filled_surface_states_above_valence_top_eV": 0.53, "empty_surface_states_below_conduction_bottom_eV": 0.71, "tensile_surface_stress_averaged_over_directions_N_per_m": 0.6, "outer_atoms_move_out_from_slab_middle_A": {"O": -0.11}, "moment_within_spheres_of_topmost_atoms_μB": {"Mn": 4.17}, "their_moment_within_spheres_in_the_crystal_μB": {"Mn": 4.24}}, "structure": {"cell": {"a": 5.519, "c": 6.988}, "sites": [["Sr", "1a", 0, 0, 0], ["Sr", "2d", "1/3", "2/3", 0.3425], ["Mn", "1b", 0, 0, 0.5], ["Si", "2d", "1/3", "2/3", 0.7852], ["O", "2d", "1/3", "2/3", 0.0131], ["O", "6i", 0.1754, 0.8246, 0.6928]], "relaxed_in": "r²SCAN+U (U = 1.7 eV on Mn)", "starting_structure": "a calculated one from the Alexandria database", "slab": {"atoms": 84, "thickness_A": 21.0, "surface_cell": {"a": 5.52, "b": 9.56, "gamma": 90.0}}}, "ground_state": {"method": "r²SCAN+U", "program": "dft", "energy_above_hull_meV_per_atom": 15, "magnetic_order": "antiferromagnetic"}, "notes_on_the_results": {"notes": ["Relaxed in a learned potential, the crystal would itself distort in this face's cell. That may have lowered the surface energy by up to 0.13 J/m², so it isn't given as a value. The slab's free planes may have distorted too, so its other values are less sure.", "The cut breaks 19.0 Sr–O (2.30 to 2.72 Å) bonds per nm², besides 11.4 Sr–O (3.19 Å) contacts, for the two new faces together.", "Another cut of this face, which the learned potential puts about as low or lower, wasn't calculated to the end or failed a check."]}, "run_times": {"this_property": ["The learned potential PET-OMat, first guess at the structure, which DFT may not use (28 atoms): 13 s on 4 vCPUs (AMD EPYC).", "The learned potential PET-OMat, screening and relaxations of candidate slabs, 4 runs: from 3.8 min (at most 96 atoms, 1 face) to 11 min (at most 200 atoms, 4 faces) on 16 vCPUs (AMD EPYC), summing to 29 min.", "r²SCAN+U relaxation in a fixed cell, 7 runs (spin-polarised, cell with vacuum): from 59 s (56 atoms, 6 k-points, 6 steps) to 11 min (140 atoms, 4 k-points, 10 steps) on 16 vCPUs, summing to 25 min.", "r²SCAN+U single point, 14 runs (spin-polarised): from 15 s (28 atoms, 45 k-points) to 4.0 min (140 atoms, 6 k-points, cell with vacuum) on 16 vCPUs (Intel Xeon), summing to 21 min.", "r²SCAN+U single point with band energies, 3 runs (spin-polarised, cell with vacuum): from 6.2 min (84 atoms, 9 k-points, bands at 17 k-points) to 13 min (140 atoms, 6 k-points, bands at 17 k-points) on 16 vCPUs (Intel Xeon), summing to 28 min.", "r²SCAN+U single point with band energies, 2 runs (28 atoms, 18 k-points, bands at 1 k-point, spin-polarised): 21 to 22 s each on 4 vCPUs (Intel Xeon).", "HSE06 single point with band energies (28 atoms, 18 k-points, bands at 3 k-points, spin-polarised): 84 s on 16 vCPUs (Intel Xeon).", "HSE06 single point, 3 runs (spin-polarised, cell with vacuum): from 5.2 min (56 atoms, 4 k-points) to 9.2 min (84 atoms, 4 k-points) on 16 vCPUs (Intel Xeon), summing to 20 min.", "Together these used 33 vCPU-hours.", "These runs were for 4 cuts of its faces together."]}}